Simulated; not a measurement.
{"formula": "Er2Mg3Ru", "space_group": "P4/mmm", "property": "electron–phonon coupling and superconductivity", "method": {"name": "Harmonic phonons and their coupling to the electrons by linear response in r²SCAN, without spin–orbit coupling, and then the isotropic Eliashberg equations, with an assumed μ* of 0.13, the conventional value (arXiv:cond-mat/9604124), which we take at the phonons' root mean square energy", "program": "our DFT code", "known_error": "In our tests on 39 superconductors it gave 0.3 to 5.5 times the measured transition temperature, and typically 1.3 times, on 20 its λ was typically 1.5 times the value inferred from experiment, and a few metals that hardly superconduct, or don't, got transitions of up to 12 K, but no crystal in those tests has 4f moments."}, "notes": ["The mesh of phonons stands for a supercell 12 Å wide. The electrons' smearing of 0.4 eV, with which the phonons were calculated, can hide a weak charge-density wave. For the sums over the Fermi surface, the phonons and their coupling were interpolated onto a much denser mesh.", "The 4f moments of Er, which would break the pairs and could remove any transition, are left out.", "A transition temperature of zero means that none was found down to 0.1 K.", "The remaining notes are on the crystal's structure and ground state.", "Er is calculated as trivalent, with its 4f electrons held in the core, so their moment and levels are left out. Its PAW file is pslibrary's, regenerated with an added f projector that was set by agreement with VASP."], "caution": "Some of these results are doubtful; see the notes after them.", "values": {"electron_phonon_coupling_lambda": 0.22, "lambda_by_the_element_that_moves": {"Er": 0.07, "Mg": 0.12, "Ru": 0.02}, "three_lowest_branches_share_of_lambda_percent": 21, "most_strongly_coupled_share_of_the_zone_that_gives_half_of_lambda_percent": 44, "superconducting_temperature_without_4f_moments_K": 0.0, "superconducting_temperature_at_other_mu_star_without_4f_moments_K": {"0.10": 0, "0.16": 0}, "superconducting_temperature_anisotropic_without_4f_moments_K": 0.0, "sommerfeld_coefficient_with_phonon_enhancement_mJ_per_K2_per_mol_of_formula_units": 7.0, "states_of_both_spins_at_fermi_level_per_eV_per_atom": 0.4, "plasma_energy_eV": 4.9, "root_mean_square_fermi_speed_1e6_m_per_s": 0.73, "coupling_weighted_logarithmic_mean_phonon_energy_meV": 15, "coupling_weighted_root_mean_square_phonon_energy_meV": 19, "lambda_times_mean_square_phonon_energy_meV2": 79, "phonon_energy_below_which_half_of_lambda_lies_meV": 18, "highest_phonon_energy_meV": 31}, "structure": {"cell": {"a": 3.357, "c": 12.263}, "sites": [["Er", "2g", 0, 0, 0.3675], ["Mg", "1a", 0, 0, 0], ["Mg", "2h", 0.5, 0.5, 0.1627], ["Ru", "1d", 0.5, 0.5, 0.5]], "relaxed_in": "r²SCAN", "starting_structure": "a calculated one from the Materials Project"}, "ground_state": {"method": "r²SCAN", "program": "our DFT code", "energy_above_hull_meV_per_atom": 0, "magnetic_order_without_4f_moments": "none"}, "notes_on_the_results": {"notes": ["With an eighth of the points on the mesh for the Fermi surface, λ comes out 1% higher. The full mesh's density of states is within 3% of the converged one. The phonons' own mesh wasn't refined. At q = (0, 0, 0.5), q = (0.5, 0, 0.5) and q = (0.5, 0.5, 0.5) in the reciprocal axes of the cell that is given, where a distortion would double the primitive cell, the phonons are merely interpolated, so an instability there could be missed."]}, "run_times": {"this_property": ["Our DFT code, r²SCAN single point, 2 runs (6 atoms): 9 s (64 k-points) and 17 s (676 k-points) on 4 vCPUs (Intel Xeon).", "Our DFT code, r²SCAN relaxation (6 atoms, 256 k-points, 5 steps): 18 s on 4 vCPUs (Intel Xeon).", "Our DFT code, r²SCAN DFPT electron–phonon coupling with its ground state, Boltzmann resistivity and Eliashberg equations (6 atoms, 432 k-points, 16-point q-mesh, 8,192-point fine k- and q-mesh): 6.1 min on 60 vCPUs (Intel Xeon).", "Together these used 6.1 vCPU-hours."]}}